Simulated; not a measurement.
{"formula": "GdZnPO", "space_group": "R-3m", "property": "effective masses", "method": {"name": "r²SCAN without spin–orbit coupling or phonons, as the bare bands' conductivity masses, averaged over each edge's carriers at 300 K", "program": "The DFT code and BoltzTraP2 26.3.1", "known_error": "We have no test on magnets, whose masses depend strongly on the functional."}, "notes": ["A carrier's mass is the harmonic mean over directions.", "The distance to the next band is the least at one k-point, among the states within 0.1 eV of the edge.", "The masses are averaged over magnetic domains.", "Spin–orbit coupling on its heavy atoms can change the masses markedly.", "The moments are held in their order, which a real crystal may have lost at 300 K. Another order, even of nearly the same energy, can halve or double a heavy mass.", "The remaining notes are on the crystal's structure and ground state.", "The gap in r²SCAN is typically 20 to 30% too narrow, by our tests.", "r²SCAN can choose the wrong magnetic order, or give one to a crystal that really has none."], "caution": "The crystal's structure or ground state is in some doubt; see the notes after the results.", "structure": {"cell": {"a": 3.91, "c": 30.517}, "sites": [["Gd", "6c", 0, 0, 0.1196], ["Zn", "6c", 0, 0, 0.3037], ["P", "6c", 0, 0, 0.387], ["O", "6c", 0, 0, 0.1946]], "relaxed_in": "r²SCAN", "starting_structure": "a calculated one from the Materials Project"}, "values": {"electron_mass_mₑ": 0.84, "electron_masses_by_direction_mₑ": {"in the ab plane": 1.1, "along c": 0.59}, "electron_density_of_states_mass_mₑ": 0.82, "effective_density_of_conduction_states_at_300_K_per_cm3": 1.9e+19, "distance_to_the_next_conduction_band_of_its_spin_eV": 0.29, "hole_mass_mₑ": 0.55, "hole_masses_by_direction_mₑ": {"in the ab plane": 0.38, "along c": 5.3}, "hole_density_of_states_mass_mₑ": 1.4, "effective_density_of_valence_states_at_300_K_per_cm3": 4e+19, "distance_to_the_next_valence_band_of_its_spin_eV": 0.0}, "ground_state": {"method": "r²SCAN", "program": "dft", "energy_above_hull_meV_per_atom": 0, "magnetic_order": "antiferromagnetic"}, "notes_on_the_results": {"notes": ["Two bands of one spin meet at the valence top.", "The magnetic cell is twice as large as the crystal's primitive cell. That folds the bands, so the next band can be the same one, brought from another wavevector.", "The remaining notes are on the crystal's structure and ground state.", "Learned potentials relaxed some other structures of this formula and put them higher, and DFT didn't calculate them, so one may still be lower."]}, "run_times": {"this_property": ["r²SCAN single point with band energies, 6 runs (16 atoms, 196 k-points, spin-polarised): from 16 s (bands at 31 k-points) to 46 s (bands at 249 k-points) on 16 vCPUs (AMD EPYC), summing to 3.1 min.", "BoltzTraP2, band interpolation and Boltzmann transport (16 atoms, 10 bands, 568 irreducible k-points): 29 s on 4 vCPUs (AMD EPYC).", "Together these used 52 vCPU-minutes."]}}